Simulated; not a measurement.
{"formula": "ZnCr3O(PO4)3", "space_group": "P2_1/m", "property": "effective masses", "method": {"name": "r²SCAN+U without spin–orbit coupling or phonons, as the bare bands' conductivity masses, averaged over each edge's carriers at 300 K", "program": "The DFT code and BoltzTraP2 26.3.1"}, "notes": ["A carrier's mass is the harmonic mean over directions.", "The distance to the next band is the least at one k-point, among the states within 0.1 eV of the edge.", "A density-of-states mass is that of one band with both spins which would hold as many carriers.", "The moments are held in their order, which a real crystal may have lost at 300 K. Another order, even of nearly the same energy, can halve or double a heavy mass.", "Values are capped at 50 mₑ. A heavier mass is only rough, and the interpolation's noise can make it far too light.", "These masses can depend strongly on the U, and with the same U two codes differed by a quarter in one of our tests. Real carriers in such a crystal may hop as small polarons, which are left out.", "Coordinates of k are in the reciprocal axes of the conventional cell.", "The remaining notes are on the crystal's structure and ground state.", "In our tests on oxides, the gap in r²SCAN with a U missed measured ones by 0.5 eV on average, and was about as often too wide as too narrow.", "r²SCAN+U can choose the wrong magnetic order, or give one to a crystal that really has none."], "caution": "Some of these results are doubtful; see the notes after them.", "values": {"electron_mass_mₑ": 5.2, "electron_masses_by_direction_mₑ": {"along a": 2.0, "along b": 16, "normal to the ab plane": "over 50"}, "electron_density_of_states_mass_mₑ": 6.0, "effective_density_of_conduction_states_at_300_K_per_cm3": 3.7e+20, "conduction_bottom_at": "zone-boundary point k = (0, 0, 0.5)", "distance_to_the_next_conduction_band_of_its_spin_eV": 0.07, "distance_to_the_conduction_bottom_of_the_other_spin_eV": 0.0, "hole_mass_mₑ": 9.2, "hole_masses_by_direction_mₑ": {"along b": 3.1, "at 3° from a": "over 50", "at 3° from the normal to the ab plane": "over 50"}, "hole_density_of_states_mass_mₑ": 7.2, "effective_density_of_valence_states_at_300_K_per_cm3": 4.9e+20, "valence_top_at": "zone-boundary point k = (0, 0, 0.5)", "distance_to_the_next_valence_band_of_its_spin_eV": 0.32, "distance_to_the_valence_top_of_the_other_spin_eV": 0.32}, "structure": {"cell": {"a": 7.28, "b": 6.216, "c": 10.377, "beta": 100.33}, "sites": [["Zn", "2e", 0.3761, 0.25, 0.8545], ["Cr", "2a", 0, 0, 0], ["Cr", "2e", 0.364, 0.25, 0.2023], ["Cr", "2e", 0.7665, 0.25, 0.4466], ["P", "2e", 0.2137, 0.25, 0.4832], ["P", "2e", 0.6937, 0.25, 0.1238], ["P", "2e", 0.7258, 0.25, 0.7686], ["O", "2e", 0.0108, 0.25, 0.4096], ["O", "2e", 0.1231, 0.25, 0.0954], ["O", "2e", 0.343, 0.25, 0.3815], ["O", "2e", 0.4941, 0.25, 0.0408], ["O", "2e", 0.6478, 0.25, 0.2615], ["O", "2e", 0.786, 0.25, 0.6384], ["O", "2e", 0.9027, 0.25, 0.8805], ["O", "4f", 0.2083, 0.5366, 0.8982], ["O", "4f", 0.2594, 0.0558, 0.5738], ["O", "4f", 0.3999, 0.5623, 0.2032]], "relaxed_in": "r²SCAN+U (U = 1 eV on Cr)", "starting_structure": "a calculated one from the Alexandria database"}, "ground_state": {"method": "r²SCAN+U", "program": "dft", "energy_above_hull_meV_per_atom": 73, "magnetic_order": "ferrimagnetic", "kind_of_order_is_decided_in_this_method": false}, "notes_on_the_results": {"notes": ["Electrons, whose edge lies at the zone-boundary point k = (0, 0, 0.5): 1.98 mₑ along a, 16.2 along b and 110 normal to the ab plane, with a harmonic mean of 5.21. Their density-of-states mass, that of one band with both spins which would hold as many carriers as all their valleys do, is 5.98 mₑ. At the edge's own wavevector, the next band of its spin lies 0.19 eV higher. Among the states within 0.1 eV of the edge, that vertical distance falls to about 0.07 eV. The other spin's edge lies at about the same level.", "Holes, whose edge lies at the zone-boundary point k = (0, 0, 0.5): 3.08 mₑ along b, 2100 at 3° from a and 20000 at 3° from the normal to the ab plane, with a harmonic mean of 9.23. Their density-of-states mass, that of one band with both spins which would hold as many carriers as all their valleys do, is 7.24 mₑ. At the edge's own wavevector, the next band of its spin lies 0.34 eV lower. Among the states within 0.1 eV of the edge, that vertical distance falls to about 0.32 eV. The other spin's edge lies about 0.32 eV lower.", "The gap of these bands, 1.99 eV, is well under HSE06's, 3.56, but HSE06 can overstate the gaps of such compounds, so either may be the nearer.", "The remaining notes are on the crystal's structure and ground state.", "The magnetic order is undecided, since the lowest states are too close to rank with confidence.", "The gap depends on the order: in r²SCAN+U and on the same k-points, another state, with opposed spins and no net moment, has a gap that is 0.32 eV wider."], "on_the_method": {"known_error": "We have no test on magnets or on bands as narrow as its electrons' and holes', whose masses depend strongly on the functional and the U, and whose real carriers often hop as small polarons."}}, "run_times": {"this_property": ["r²SCAN+U single point with band energies, 6 runs (40 atoms, 80 k-points, spin-polarised): from 57 s (bands at 1 k-point) to 7.1 min (bands at 320 k-points) on 16 vCPUs (AMD EPYC), summing to 26 min.", "BoltzTraP2, band interpolation and Boltzmann transport (40 atoms, 9 bands, 508 irreducible k-points): 5 s on 4 vCPUs (Intel Xeon).", "Together these used 6.9 vCPU-hours."]}}